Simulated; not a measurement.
{"formula": "YCu10Zn2", "space_group": "Fmmm", "property": "relaxed structure and formation energy", "method": {"name": "r²SCAN", "program": "dft", "known_error": "On alloys and other crystals with few anions or none in our tests, it missed measured formation enthalpies by 0.05 eV per atom and volumes by 1.5% on average. Its competing phases and elements may have used any of our builds. Put on one zero, their energies agreed within 0.13 meV per atom in nine of ten, but about one magnetic run in fifty ended in another state."}, "notes": ["A learned potential took the relaxation's first steps, and DFT finished it. No distortion of lower symmetry was looked for, except any that an order of spins or orbitals brings, so the crystal may be unstable against one.", "The hull is built from a list of measured and predicted phases of these elements, in the same method. Most of those were relaxed by a learned potential and then loosely by DFT, which in a few left the potential's cell as it was.", "In our tests the cohesive energies of 22 transition metals missed by 0.4 eV per atom on average, and a compound carries its elements' errors in proportion.", "The states at the Fermi level are averaged over about 0.1 eV.", "A label such as Cu1 counts that element's sites, in the structure's order.", "The formation energy is relative to hcp Y (ferromagnetic in r²SCAN, unlike the real metal; the moments lower that metal by about 40 meV per Y atom), fcc Cu and hcp Zn.", "Our list of phases has no other structure of this formula, so none was compared."], "structure": {"cell": {"a": 4.813, "b": 11.83, "c": 12.077}, "sites": [["Y", "4a", 0, 0, 0], ["Cu", "8e", 0.25, 0.25, 0], ["Cu", "16m", 0, 0.1121, 0.3898], ["Cu", "16m", 0, 0.1807, 0.1756], ["Zn", "8d", 0.25, 0, 0.25]], "relaxed_in": "r²SCAN", "before_relaxation": {"source": "a calculated one from the Alexandria database", "space_group": "Fmmm", "cell": {"a": 4.881, "b": 11.968, "c": 12.234}, "sites": [["Y", "4a", 0, 0, 0], ["Cu", "8e", 0.25, 0.25, 0], ["Cu", "16m", 0, 0.1115, 0.3904], ["Cu", "16m", 0, 0.1803, 0.1752], ["Zn", "8d", 0.25, 0, 0.25]]}}, "values": {"formation_energy_eV_per_atom": -0.106, "energy_above_hull_meV_per_atom": 31, "cohesive_energy_eV_per_atom": 3.64, "band_gap_eV": 0.0, "states_at_fermi_level_per_eV_per_atom": 0.35, "unenhanced_sommerfeld_coefficient_mJ_per_K2_per_mol_of_atoms": 0.84, "density_g_per_cm3": 8.26, "volume_Å3_per_atom": 13.22, "magnetic_order": "none", "dimensions_of_bonding": 3, "is_polar": false, "nearest_neighbours_Å": {"Cu–Cu": 2.41, "Zn–Zn": 2.41, "Y–Cu": 3.01}, "neighbours": {"Y": "16 Cu (4 at 3.01, 8 at 3.05 and 4 at 3.19 Å) and 4 Zn at 3.25 Å", "Cu1": "10 Cu (2 at 2.41, 4 at 2.43 and 4 at 2.57 Å) and 2 Y at 3.19 Å [icosahedron]", "Cu2": "8 Cu at 2.43 to 2.71 Å, 2 Zn at 2.46 Å and 2 Y at 3.05 Å [distorted icosahedron]", "Cu3": "11 Cu at 2.43 to 3.00 Å, 2 Zn at 2.61 Å and 1 Y at 3.01 Å", "Zn": "2 Zn at 2.41 Å, 8 Cu (4 at 2.46 and 4 at 2.61 Å) and 2 Y at 3.25 Å [icosahedron]"}, "lowest_mixture_of_other_formulas": [{"formula": "Y2Cu7Zn3", "space_group": "P2/m", "share_of_atoms": 0.462, "formation_energy_eV_per_atom": -0.27, "structure_is_by_analogy": true}, {"formula": "Cu", "share_of_atoms": 0.385}, {"formula": "Cu3Zn", "space_group": "Pm-3m", "share_of_atoms": 0.154, "formation_energy_eV_per_atom": -0.076, "structure_is_by_analogy": true}], "energy_above_that_mixture_meV_per_atom": 31}, "notes_on_the_results": {"notes": ["No lower state came from starting with parallel spins."]}, "run_times": {"relaxation_and_ground_state": ["The learned potential PET-MAD, first guess at the structure, which DFT may not use (13 atoms): 11 s on 4 vCPUs (Intel Xeon).", "r²SCAN single point, 4 runs (13 atoms): from 16 s (48 k-points, spin-polarised) to 36 s (180 k-points, spin-polarised, light settings) on 4 vCPUs (Intel Xeon), summing to 1.7 min.", "r²SCAN single point (13 atoms, 500 k-points): 8 s on 16 vCPUs (AMD EPYC).", "r²SCAN relaxation, 2 runs (13 atoms): 12 s (256 k-points, 5 steps) and 18 s (500 k-points, 4 steps) on 16 vCPUs.", "r²SCAN single point with band energies (13 atoms, 256 k-points, bands at 224 k-points): 20 s on 16 vCPUs (AMD EPYC).", "Together these used 23 vCPU-minutes."]}}